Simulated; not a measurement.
{"film": "amorphous In–Ga–Zn oxide (In:Ga:Zn = 5:1:3)", "defect": "an oxygen vacancy", "series": "Oxygen vacancies in amorphous In–Ga–Zn oxide (In:Ga:Zn = 5:1:3), from site to site", "method": "Plane-wave PAW DFT in our DFT code, at the one k-point (¼, ¼, ¼) and at the film's own fixed lattice. r²SCAN found the structures, with the middle of a smooth cutoff at 330 eV in the searches and then at 540 eV. HSE06, DD-PBE0 and HISS are single points at those structures, at 510 eV. DD-PBE0 has 1/ε∞ = 0.255 of exact exchange, by the film's calculated ε∞, and HISS is a double range-separated hybrid. An even number of electrons was relaxed without spin, and then tested for a lower magnetic state in r²SCAN, but in the hybrids only at saddles with a narrow gap. \"HSE06, relaxed\" is no single point, but has each structure converged again in HSE06. At each charge DFT relaxed starting structures about the site, and for a full shell that stayed there a learned potential proposed more. The lowest form at the site was taken, which needn't be the lowest in the cell. Where hops were searched, it then settled, step by step, into any lower minimum that it reaches with its electrons kept, either over less than 0.2 eV or, if that minimum is no hop away, by a way no higher than its lowest hop. Values are for the settled form unless they say otherwise. A vacancy lies at that O site of the perfect film which is left over when all O are matched to those by the least movement, so it can move while trapped electrons stay on some of the same metals. An ionised one often settles at another site, and its main level then includes that move. Annealing, which wasn't done, would let an ionised one find lower sites and the glass close up further about it, and so raise its levels. A formation energy has the Fermi level at the conduction edge, counts O from ½O₂ and H from ½H₂ at rest, and has Kumagai and Oba's correction for a charge's images. A level (q/q′) is the Fermi level at which those charges tie. Levels are counted from the same method's conduction edge in the perfect cell, with its atoms at rest, so a negative one is in the gap and a positive one in the band. That edge is at Γ, from a 2×2×2 mesh. Electrons that spread over more than a quarter of the atoms are the band's, and give no value. Atoms' shares and charges, lengths and harmonic wavenumbers are r²SCAN's. A free energy adds the ideal gas and three modes for each atom that comes or goes, and no other change in the film's vibrations or edges. To see whether the glass itself had relaxed, each full shell's form was undone, with any missing O put back in the best of up to 25 holes. A form one hop away wasn't, and may include such a gain. It's the end of one of the lowest few hops, and others may end lower. In, Ga and Zn count as bonded to O within 2.65, 2.35 and 2.5 Å, and to H within 2.45, 2.2 and 2.25. A bond to O is broken or made if it passes that by 0.15 Å on both sides. Coordinates are in Å from the O, the vacant site, the H or the middle of two H.", "film's_making": "The film is modelled by 6 cubic, periodic and stoichiometric cells of 168 atoms, with no surface and no hydrogen of their own. A learned potential cooled each from a melt, at 10 K/ps from 1,900 to 700 K, at no pressure. 2 more of this film's cells were dropped for beginning to crystallise. r²SCAN relaxed the cells to zero pressure, though a cube keeps a shear stress of about 1 GPa, and aged them: it put a vacancy (neutral, and +2) or a proton at each O, or a hydride beside each metal atom, relaxed, undid that and relaxed again, and kept any form that was over 0.04 eV lower with no O–O or metal–metal bond. A wider search can still find lower ones. A sputtered or ALD film isn't made so, and its structure may differ.", "known_errors": "At 34 sites r²SCAN's search was repeated with twice the effort and another seed. Of their 60 forms, 49 kept their energy within 0.05 eV. Seven came out lower, by up to 0.4 eV (about 30% of r²SCAN's gap), and four higher, by up to 0.75. Forms in five compositions were relaxed again in cells eight times as large, in r²SCAN at the lower cutoff and with no new search. Some bare vacancies then gave their electrons to the band, and fell by 0.4 to 1.5 eV (30% of r²SCAN's gap or more), so the small cell can hold forms that a film wouldn't. They were all three neutral ones whose filled level lay within 0.3 eV of the conduction edge, three of 13 from there to 0.7, and seven of nine at +1 within 0.6, but none of 13 deeper forms. With electrons kept at the defect, 39 levels moved by 0.05 eV (root mean square; 4% of that gap), and 81 formation energies by 0.06, but 20 others, in which more than five atoms move over 0.5 Å, by 0.18 (15%). At the same structures, 16 r²SCAN levels differed in VASP by 0.04 eV, and 40 formation energies by 0.07 (root mean squares; 3 and 5% of the gap). From each method's conduction edge, 29 levels lay on average 0.57 eV higher in r²SCAN than in the RPA with G₀W₀'s edge, and 0.40 higher in HSE06 (19 and 14% of G₀W₀'s gap). DD-PBE0's and HISS's differed from the RPA's by 2 and 5% of it (root mean squares), though their gaps are 17% wider. Where the ionised vacancy barely stays at its site, how far it settles depends on the search. ", "lab_check": "We found no measured thermodynamic level or formation energy of this defect in an amorphous film, so those and their trends with composition are unchecked. In crystalline ZnO, each method makes the vacancy deep, with no stable +1 charge, as is observed. Its filled level's depth there was 32% (1.0 eV) less than its absorption peak's energy in HSE06, which misses our bar of 0.8 eV, and 9 to 11% less in DD-PBE0 and HISS. With no bar set, 53 neutral vacancies' filled levels in amorphous InGaZnO₄ were compared with the mean optical depths of states in two sorts of transistor, which were put down to vacancies only by comparison with DFT. On average HSE06's were 17 and 31% too shallow, DD-PBE0's 36 and 13% too deep, and HISS's within 15%. HSE06's gap of amorphous InGaZnO₄ is 21% under measured ones, and DD-PBE0's and HISS's are 8 to 9% over.", "cell": {"atoms": "In40 Ga8 Zn24 O96", "side_Å": 12.97, "film's_density_g/cm³": 6.31}, "site": "cell 2, site 113 (In2GaZn), an O that was chosen at random, apart from its cell's others", "that_O_in_the_perfect_film": {"its_metals_(and_how_many_O_each_has)": "Ga at 1.84 Å (4 O), Zn at 2.00 Å (4 O), In at 2.20 Å (6 O), In at 2.44 Å (6 O)", "Bader_charge_e": -1.3, "electron's_potential_energy_over_the_mean_at_O_eV": -0.51, "atoms_within_3.5_Å_xyz": "O 0.00 0.00 0.00; Ga 1.02 -1.45 -0.47; Zn -0.55 -0.47 1.87; In -1.84 1.00 -0.68; In 1.00 2.12 -0.67; O -2.18 0.62 1.48; O -0.29 1.31 -2.62; O 1.16 -1.50 -2.27; O -0.75 2.90 0.21; O 2.72 -1.28 0.28; O 0.35 0.99 2.89; O 2.46 1.75 0.76; O 2.51 1.03 -1.81; O 0.76 -3.24 -0.01; O -3.31 -0.52 -0.62; O -0.71 -2.20 2.56"}, "cell's_gap_eV": {"r²SCAN": 1.18, "HSE06": 2.23, "DD-PBE0": 2.97, "HISS": 3.12, "HSE06, relaxed": 2.28}, "calculated_static_permittivity_in_the_correction": 14.3, "charges": [{"charge": "+2", "starting_structures": "23, of which 23 went to another place or bonding", "has_settled_at_another_O_site": {"its_metals_(and_how_many_O_each_has)": "Ga at 1.80 Å (4 O), Zn at 1.96 Å (5 O), Zn at 2.02 Å (5 O), In at 2.22 Å (6 O)", "Bader_charge_e": -1.32, "electron's_potential_energy_over_the_mean_at_O_eV": 0.04}, "from_the_chosen_site_Å": 2.96, "film's_change": {"furthest_move": "O by 2.76 Å", "move_over_0.5_Å": "7 O, 6 Zn, 1 Ga and 1 In", "bonds_broken": "3 In–O and 8 Zn–O", "bonds_made": "4 In–O, 1 Ga–O and 7 Zn–O"}, "atoms_within_3.5_Å_xyz": "Zn 0.12 1.69 -1.12; O 0.09 -2.01 -1.09; Zn -1.53 -1.08 -1.32; O 1.50 0.66 -1.99; In 2.16 -1.06 -0.93; O -1.10 1.53 1.98; O -1.38 0.64 -2.30; O -0.31 -1.71 2.25; O 1.29 2.50 0.41; Ga -0.43 0.06 2.90; O 1.44 0.26 2.79; O 3.14 0.33 0.41; Ga 2.32 1.43 1.66; O -1.38 2.88 -0.51; O 2.16 -2.32 0.77; O -3.07 -1.30 -0.20; In 0.28 -3.28 0.63", "formation_energy_eV": {"r²SCAN": 2.48, "HSE06": 2.64, "DD-PBE0": 3.32, "HISS": 3.86, "HSE06, relaxed": 2.72}, "of_which_the_images'_correction_in_r²SCAN_eV": 0.24, "a_lower_form_one_hop_away": {"hop": "the vacancy moves", "barrier_in_r²SCAN_eV": 0.47, "formation_energy_eV": {"r²SCAN": 1.65, "HSE06": 1.68, "DD-PBE0": 2.34, "HISS": 2.68, "HSE06, relaxed": 1.74}}}, {"charge": "+1", "starting_structures": "3, of which 1 gave electrons to the conduction band", "trapped_electrons": {"of_the_highest_filled_level": "Ga with 3 O has 24% (and gains 0.51 e), Zn with 3 O has 18% (and gains 0.23 e)", "closest_of_those_metals": "Ga–Zn at 2.63 Å, against 2.99 in the perfect film"}, "film's_change": {"furthest_move": "In by 0.99 Å", "move_over_0.5_Å": "1 In and 2 O", "bonds_broken": "3 In–O", "bonds_made": "1 In–O"}, "trapped_electrons'_Kohn–Sham_level_eV": {"r²SCAN": -0.87, "HSE06": -1.58, "DD-PBE0": -2.29, "HISS": -2.32, "HSE06, relaxed": -1.51}, "formation_energy_eV": {"r²SCAN": 3.89, "HSE06": 3.92, "DD-PBE0": 4.26, "HISS": 4.62, "HSE06, relaxed": 3.94}, "of_which_the_images'_correction_in_r²SCAN_eV": 0.06}, {"charge": "0", "starting_structures": "35, of which 9 gave electrons to the conduction band", "trapped_electrons": {"of_the_highest_filled_level": "Ga with 3 O has 22% (and gains 0.74 e), Zn with 3 O has 20% (and gains 0.41 e)", "closest_of_those_metals": "Ga–Zn at 2.38 Å, against 2.99 in the perfect film"}, "film's_change": {"furthest_move": "In by 1.03 Å", "move_over_0.5_Å": "1 In and 3 O", "bonds_broken": "2 In–O", "bonds_made": "1 In–O"}, "atoms_within_3.5_Å_xyz": "Ga 0.95 -1.40 -0.23; Zn -0.38 -0.58 1.57; In 0.90 2.17 -0.83; O -2.08 0.45 1.53; O 1.18 -1.43 -2.07; O -0.76 2.82 0.27; O 2.33 1.75 0.69; In -2.52 1.65 -0.25; O 0.35 0.91 2.87; O -0.16 1.45 -2.69; O 2.78 -1.30 0.33; O 2.52 1.06 -1.83; O 0.86 -3.31 0.05", "trapped_electrons'_Kohn–Sham_level_eV": {"r²SCAN": -0.55, "HSE06": -1.14, "DD-PBE0": -1.84, "HISS": -1.71, "HSE06, relaxed": -1.19}, "formation_energy_eV": {"r²SCAN": 3.61, "HSE06": 3.41, "DD-PBE0": 3.43, "HISS": 3.75, "HSE06, relaxed": 3.39}, "a_lower_form_one_hop_away": {"hop": "the vacancy moves", "barrier_in_r²SCAN_eV": 1.28, "formation_energy_eV": {"r²SCAN": 3.53, "HSE06": 3.22, "DD-PBE0": 3.25, "HISS": 3.58, "HSE06, relaxed": 3.21}}}], "level_(+2/0)_from_the_conduction_edge_eV": {"r²SCAN": 0.56, "HSE06": 0.38, "DD-PBE0": 0.05, "HISS": -0.05, "HSE06, relaxed": 0.33}, "that_level_with_the_lower_forms_one_hop_away_eV": {"r²SCAN": 0.94, "HSE06": 0.77, "DD-PBE0": 0.45, "HISS": 0.45, "HSE06, relaxed": 0.74}, "stable_charge_at_the_conduction_edge,_before_any_hop": {"r²SCAN": "+2", "HSE06": "+2", "DD-PBE0": "+2", "HISS": "0", "HSE06, relaxed": "+2"}, "those_methods_agree_on_it": false, "levels_with_every_charge_at_the_chosen_site_eV": {"(+1/0)": {"r²SCAN": -0.28, "HSE06": -0.51, "DD-PBE0": -0.83, "HISS": -0.87, "HSE06, relaxed": -0.55}}, "notes": ["At charge +2, the film doesn't go back once the defect is undone, but in r²SCAN stays 0.11 eV over where it began.", "At charge +1, the program warns of unconfirmed_state in HSE06, DD-PBE0, HISS and relaxed HSE06.", "In HISS, the other charge is the stable one after that hop."], "note_on_the_runs": "A run of rough relaxations has up to four, with the time of all and the steps of the longest.", "run_times": ["rough r²SCAN relaxations of a search, in our DFT code, 40 runs (167 to 168 atoms): 31 to 952 s each on 8 vCPUs (AMD EPYC, Intel Xeon).", "relaxations with a learned potential, and not DFT (167 atoms): 6 s on one shared H100.", "r²SCAN relaxation and single point, in our DFT code, 6 runs (167 to 168 atoms): 219 to 747 s each on 8 vCPUs (AMD EPYC, Intel Xeon).", "single points in HSE06, DD-PBE0, HISS, with the search for lower states, in our DFT code, 4 runs (167 to 168 atoms): 40 to 133 s each on one H200.", "HSE06 relaxation and single point, in our DFT code, 4 runs (167 to 168 atoms): 20 to 73 s each on one H200.", "rough r²SCAN relaxations of a search, in our DFT code (167 atoms): 602 s on 4 vCPUs (Intel Xeon).", "the molecule O₂ in each method, in our DFT code (2 atoms): 43 s on one H200.", "r²SCAN force constants by finite differences, in our DFT code (168 atoms): 229 s on 8 vCPUs (AMD EPYC).", "single points in r²SCAN, HSE06, DD-PBE0, HISS, with the search for lower states, in our DFT code (168 atoms): 128 s on one H200.", "single points in HSE06, with the search for lower states, in our DFT code (168 atoms): 43 s on one H200."]}